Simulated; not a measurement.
{"formula": "V3Fe2Ga2", "space_group": "R-3m", "property": "altermagnetism and spin splitting", "method": {"name": "r²SCAN", "program": "dft", "known_error": "Its classing of a given order agreed with a second analysis for all 137 antiferromagnets in our tests, so it is as sure as the calculated order and structure."}, "notes": ["The remaining notes are on the crystal's structure and ground state.", "r²SCAN puts the magnetic metals Cr, Fe and Co too low in energy beside many of their compounds, so one that has been made can seem unstable, most of all where that element is among its competing phases.", "r²SCAN can give a metal moments that are too large, or that the real one lacks, and can choose the wrong order."], "structure": {"cell": {"a": 4.186, "c": 17.832}, "sites": [["V", "3a", 0, 0, 0], ["V", "6c", 0, 0, 0.1485], ["Fe", "6c", 0, 0, 0.2825], ["Ga", "6c", 0, 0, 0.4235]], "relaxed_in": "r²SCAN", "starting_structure": "a calculated one from the Alexandria database"}, "values": {"is_altermagnet": false, "largest_spin_moment_within_a_sphere_μB": 1.98}, "ground_state": {"method": "r²SCAN", "program": "dft", "energy_above_hull_meV_per_atom": 66, "magnetic_order": "antiferromagnetic"}, "notes_on_the_results": {"notes": ["In the calculated order, spins are opposed in all of the Fe–V2 pairs at 2.39 Å and in all of the V2–V2 pairs at 2.50 Å. An element's sites are numbered as they come in the structure. The real crystal's pattern can be another.", "It isn't an altermagnet, since a translation takes one spin's atoms to the other's, which makes the two spins' bands the same at every k-point. None of the orders that were searched is one."]}}